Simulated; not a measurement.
{"formula": "Ag3Cu2PuO6", "space_group": "C2/m", "property": "Bader charges", "method": {"name": "r²SCAN+U (U = 1 eV on Pu), with Bader's analysis of the density", "program": "our DFT code", "known_error": "In our tests on over 100 crystals, our DFT code's and VASP's mean charges of an element differed by 0.01 e in the median, and by about 0.3 e at most, in perchlorates, where our DFT code's match a calculation with all the electrons."}, "notes": ["A Bader charge is not an oxidation state: in a salt it's usually smaller, and in an alloy it also counts how the atoms share the space.", "Our own script averages the atoms' charges, and gives any maximum of the density on a bond between two like atoms of a non-metal or metalloid to those atoms.", "The values leave out spin–orbit coupling.", "The remaining notes are on the crystal's structure and ground state.", "r²SCAN binds monovalent Cu in oxides too weakly against divalent Cu and the metal, by about 0.1 eV for each Cu atom in our test against measurement. So it makes Cu₂O unstable against CuO and Cu, though the real one is stable.", "r²SCAN+U can choose the wrong magnetic order, or give one to a crystal that really has none."], "caution": "The crystal's structure or ground state is in some doubt; see the notes after the results.", "values": {"mean_charges_e": {"Ag": 0.54, "Cu": 1.19, "Pu": 2.54, "O": -1.09}, "mean_basin_volumes_Å3": {"Ag": 19.8, "Cu": 9.3, "Pu": 14.8, "O": 12.0}}, "structure": {"cell": {"a": 5.765, "b": 9.036, "c": 6.538, "beta": 104.55}, "sites": [["Ag", "2a", 0, 0, 0], ["Ag", "4g", 0, 0.3258, 0], ["Cu", "4h", 0, 0.1608, 0.5], ["Pu", "2d", 0, 0.5, 0.5], ["O", "4i", 0.0989, 0, 0.3361], ["O", "8j", 0.0779, 0.322, 0.3227]], "relaxed_in": "r²SCAN+U (U = 1 eV on Pu)", "starting_structure": "a calculated one from the Alexandria database"}, "ground_state": {"method": "r²SCAN+U", "program": "our DFT code", "energy_above_hull_meV_per_atom": 88, "magnetic_order": "antiferromagnetic"}, "notes_on_the_results": {"notes": ["The remaining notes are on the crystal's structure and ground state.", "The ground state's moments on plutonium are the spins alone, without the orbital moments that spin–orbit coupling brings. The real moments on plutonium, and their order, may be quite different, or they may vanish.", "In rougher runs, whose k-points may differ, another magnetic order lies only 2.7 meV per Cu or Pu atom above the one that is given, and has a gap in r²SCAN+U that is about 0.3 eV narrower.", "An order of the f orbitals strains the crystal by up to 0.3% and shifts atoms by up to 0.02 Å, which is averaged out in the structure that is given.", "The crystal has moments on Cu, which has no U, and in our tests on such compounds the gap in r²SCAN+U was typically a third of HSE06's."]}, "run_times": {"this_property": ["Our DFT code, r²SCAN+U single point with Bader charges (24 atoms, 147 k-points, spin-polarised): 3.0 min on 16 vCPUs (Intel Xeon)."]}}